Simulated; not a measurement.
{"formula": "VPdPtAu", "space_group": "P4mm", "property": "altermagnetism and spin splitting", "method": {"name": "r²SCAN", "program": "dft", "known_error": "Its classing of a given order agreed with a second analysis for all 137 antiferromagnets in our tests, so it is as sure as the calculated order and structure."}, "notes": ["In the calculated order, spins are opposed in half of the V–V pairs at 2.78 Å and in all at 3.93 Å. The real crystal's pattern can be another.", "The values leave out spin–orbit coupling.", "The remaining notes are on the crystal's structure and ground state.", "r²SCAN can give a metal moments that are too large, or that the real one lacks, and can choose the wrong order."], "caution": "The crystal's structure or ground state is in some doubt; see the notes after the results.", "structure": {"cell": {"a": 2.781, "c": 7.95}, "sites": [["V", "1a", 0, 0, 0], ["Pd", "1b", 0.5, 0.5, 0.2306], ["Pt", "1b", 0.5, 0.5, 0.7774], ["Au", "1a", 0, 0, 0.4992]], "relaxed_in": "r²SCAN", "starting_structure": "a calculated one from the Alexandria database"}, "values": {"is_altermagnet": false, "largest_spin_moment_within_a_sphere_μB": 1.46}, "ground_state": {"method": "r²SCAN", "program": "dft", "energy_above_hull_meV_per_atom": 73, "magnetic_order": "antiferromagnetic"}, "notes_on_the_results": {"notes": ["It isn't an altermagnet, since a translation takes one spin's atoms to the other's, which makes the two spins' bands the same at every k-point. None of the orders that were searched is one.", "The remaining notes are on the crystal's structure and ground state.", "In its magnetic order, a distortion strains the crystal by up to 0.6%, which is averaged out in the structure that is given."]}}